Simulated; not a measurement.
{"formula": "ZrGeAs", "space_group": "Pnma", "property": "electric field gradients and quadrupole couplings", "method": {"name": "r²SCAN", "program": "dft", "known_error": "In our tests on 74 crystals, 83 quadrupole couplings of various elements lay typically 10% from the measured ones, and within 25% four times in five, though small ones can be far off."}, "notes": ["The gradients are for atoms at rest. Vzz is the tensor's principal value of largest size. A coupling is the size of eQVzz/h, for the isotope's tabulated quadrupole moment Q (Stone, IAEA, INDC(NDS)-0833, 2021)."], "caution": "Some of these results are doubtful; see the notes after them.", "structure": {"cell": {"a": 6.654, "b": 3.647, "c": 9.394}, "sites": [["Zr", "4c", 0.2225, 0.25, 0.1608], ["Ge", "4c", 0.1216, 0.25, 0.4563], ["As", "4c", 0.1076, 0.25, 0.851]], "relaxed_in": "r²SCAN", "starting_structure": "a calculated one from the Materials Project"}, "values": {"sites": {"Zr": {"Vzz_1e21_V_per_m2": 2.97, "asymmetry": 0.91, "isotope": "91Zr", "quadrupole_coupling_size_MHz": 12.7, "highest_NQR_line_MHz": 3.4}, "Ge": {"Vzz_1e21_V_per_m2": -18.0, "asymmetry": 0.0, "isotope": "73Ge", "quadrupole_coupling_size_MHz": 85.4, "highest_NQR_line_MHz": 14.2}, "As": {"Vzz_1e21_V_per_m2": 10.4, "asymmetry": 0.88, "Vzz_axis": "at 42° to its shortest bond (to Ge)", "isotope": "75As", "quadrupole_coupling_size_MHz": 78.0, "highest_NQR_line_MHz": 43.7}}}, "ground_state": {"method": "r²SCAN", "program": "dft", "energy_above_hull_meV_per_atom": 116, "magnetic_order": "none"}, "notes_on_the_results": {"notes": ["By Löwdin's projections, As's p orbital along the axis of Vzz holds 1.14 electrons, and the two across it 1.27 each on average. These counts move charge from anions to cations, so they compare only between sites with like neighbours, and to about 0.03 electron. In our tests an imbalance of under 0.2 electron followed the gradient poorly.", "At Zr and Ge, a coarser mesh of k-points may change the gradient by up to a quarter, or by 0.04 × 10²¹ V/m² where it is small.", "Where the asymmetry is near 1, Vzz's sign and axis say little.", "The remaining notes are on the crystal's structure and ground state.", "Another structure of this formula, one built by analogy with a form of ZrGeSb, in space group P4/nmm, lies 42 meV per atom below the crystal."]}, "run_times": {"this_property": ["r²SCAN single point with electric field gradients, 2 runs (12 atoms): 15 s (396 k-points) and 25 s (840 k-points) on 16 vCPUs (Intel Xeon).", "r²SCAN single point (12 atoms, 396 k-points): 22 s on 16 vCPUs (Intel Xeon).", "Together these used 17 vCPU-minutes."]}}